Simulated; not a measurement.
{"formula": "Ti4C3P", "space_group": "P6_3/mmc", "property": "optical response and colour of a metal", "method": {"name": "r²SCAN", "program": "dft", "known_error": "In our tests on 21 metals, its reflectance near 633 nm missed the measured one by 4 percentage points in the median, but by 19 to 28 in copper, TiN and AuAl₂, and in an earlier test by 38 in VN."}, "notes": ["The spectrum is that of independent particles, without local fields or spin–orbit coupling. The free electrons' damping isn't calculated, but taken as 0.1 eV. The transitions between bands are smeared by 0.1 eV, and their lifetimes, which would smooth peaks and dips, are left out.", "A reflectance is a flat surface's at normal incidence, and the colour is that of its mirror reflection in daylight. They and ε are means over polarisations. The film is free-standing and has that mean ε, and the sunlight is AM1.5G. The sphere is far smaller than the wavelength, and a value for a range is a mean over photon energy.", "The lowest plasmon is taken as the first energy at which ε₁ rises through zero with an ε₂ under 2, or under 5 if that zero is sharp. The strongest peak of energy loss can lie far higher. Over 8 eV ε₁ often grazes zero, so the plasmon can be many eV wide, and another zero could have counted. Its energy hasn't been tested against measurement."], "values": {"unscreened_plasma_energy_of_free_electrons_eV": 3.7, "least_unscreened_plasma_energy_over_polarisations_eV": 2.93, "polarisation_of_plasmon_and_onset": "across c", "lowest_plasmon_eV": 12.53, "interband_onset_eV": null, "reflectance_percent": {"450 nm": 48, "550 nm": 47, "633 nm": 47, "650 nm": 47}, "permittivity_at_633_nm": {"ε1": 5.4, "ε2": 17}, "interband_ε2": {"0.5 eV": 18, "0.75 eV": 25, "1 eV": 31, "1.25 eV": 35, "1.5 eV": 25, "2 eV": 17, "3 eV": 15, "5 eV": 11}, "colour_CIELAB": {"L*": 74, "a*": 0, "b*": -1, "C*": 1}, "sunlight_absorbed_by_an_opaque_piece_percent": 47, "daylight_through_a_10_nm_film_percent": 25, "width_of_hyperbolic_range_eV": 0.0, "absorption_of_a_small_sphere_in_water_um2_per_um3": {"400 to 700 nm": 13, "700 to 1350 nm": 5.0}, "mean_interband_ε2_from_800_to_2500_nm": 29}, "structure": {"cell": {"a": 3.132, "c": 21.348}, "sites": [["Ti", "4e", 0, 0, 0.1687], ["Ti", "4f", "1/3", "2/3", 0.0562], ["C", "2a", 0, 0, 0], ["C", "4f", "1/3", "2/3", 0.6174], ["P", "2c", "1/3", "2/3", 0.25]], "relaxed_in": "r²SCAN", "starting_structure": "a calculated one from the Open Quantum Materials Database"}, "ground_state": {"method": "r²SCAN", "program": "dft", "energy_above_hull_meV_per_atom": 2, "magnetic_order": "none"}, "notes_on_the_results": {"notes": ["The free electrons' plasma energy is 3.70 eV (4.0 across c and 2.9 along c). The plasmon is given for light polarised across c, where the crystal conducts best. That polarisation's ε₁ first rises through zero at 0.73 eV, but with an ε₂ of 21 that is too damped to count as a plasmon. The lowest zero that is sharp, or has little loss, is the plasmon at 12.53 eV.", "Up to 8 eV, the mean ε₂ of the transitions between bands has a local peak of 37 at 1.3 eV. For light polarised across c, the ε₂ of the transitions between bands is already over 1 at 0.3 eV, the lowest energy that is looked at, so no onset is given. A clear window, in which it stays under 1 just above the plasmon, is looked for only where the plasmon lies under 5 eV.", "At 633 nm, depending on the polarisation, it reflects 46% across c and 49% along c, a contrast of 4 points by the unrounded values.", "The absorption of a small sphere of it in water has no strong, clear peak between 0.5 and 5 eV, but rises to 39 μm² per μm³ by 5 eV. The sphere's plasmon needs ε₁ near −3.5 and a small ε₂.", "From 2.59 eV to 3.26 eV, ε₁ is negative for one polarisation and positive for another, and that is the widest of several such stretches. But to count as hyperbolic it has to be larger in size than ε₂ in both, and no such range is 0.05 eV wide. Within that stretch it comes nearest at 3.00 eV, where ε is 3.7 + 14i across c and −1.7 + 15i along c."]}, "run_times": {"this_property": ["r²SCAN single point with independent-particle optics (16 atoms, 392 k-points, 166 bands, k·p interpolation between the k-points): 92 s on 4 vCPUs (AMD EPYC)."]}}